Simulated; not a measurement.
{"formula": "Fe2TaGe", "space_group": "Fm-3m", "property": "relaxed structure and formation energy", "method": {"name": "r²SCAN", "program": "dft", "known_error": "On magnetic metals in our tests, it missed measured formation enthalpies by 0.08 eV per atom and volumes by 2% on average. Its competing phases and elements may have used any of our builds. Put on one zero, their energies agreed within 0.13 meV per atom in nine of ten, but about one magnetic run in fifty ended in another state."}, "notes": ["A learned potential took the relaxation's first steps, and DFT finished it. No distortion of lower symmetry was looked for, except any that an order of spins or orbitals brings, so the crystal may be unstable against one.", "The values with spin–orbit coupling rest on a further run, with no atom moved and the spins started along c. All the others leave it out.", "The hull is built from a list of measured and predicted phases of these elements, in the same method. Most of those were relaxed by a learned potential and then loosely by DFT, which in a few left the potential's cell as it was.", "In our tests the cohesive energies of 22 transition metals missed by 0.4 eV per atom on average, and a compound carries its elements' errors in proportion.", "The states at the Fermi level are averaged over about 0.1 eV.", "Our list of phases has no other structure of this formula, so none was compared.", "The relaxed crystal is itself among the listed phases, one from the Materials Project.", "r²SCAN puts the magnetic metals Cr, Fe and Co too low in energy beside many of their compounds, so one that has been made can seem unstable, most of all where that element is among its competing phases. In our tests, the formation energies of CoSb, Co₂P, Zr₂Co, HfCo₂, FeGe, FeSi and Cr₃Si lay about 0.1 to 0.2 eV per atom above measured ones, but those of Pt's alloys with Cr or Fe (CrPt₃, FePt, FePt₃ and Fe₃Pt) lay about as far below.", "r²SCAN can give a metal moments that are too large, or that the real one lacks, and can choose the wrong order."], "caution": "Some of these results are doubtful; see the notes after them.", "values": {"formation_energy_eV_per_atom": -0.105, "energy_above_hull_meV_per_atom": 108, "cohesive_energy_eV_per_atom": 5.4, "band_gap_eV": 0.0, "states_at_fermi_level_per_eV_per_atom": 0.26, "unenhanced_sommerfeld_coefficient_mJ_per_K2_per_mol_of_atoms": 0.62, "density_g_per_cm3": 11.64, "volume_Å3_per_atom": 13.03, "magnetic_order": "antiferromagnetic", "kind_of_order_is_decided_in_this_method": true, "net_moment_μB_per_formula_unit": 0.0, "formation_energy_with_spin_orbit_eV_per_atom": -0.106, "band_gap_with_spin_orbit_eV": 0.0, "states_at_fermi_level_with_spin_orbit_per_eV_per_atom": 0.26, "dimensions_of_bonding": 3, "is_polar": false, "nearest_neighbours_Å": {"Fe–Ge": 2.57, "Fe–Ta": 2.57}, "neighbours": {"Fe": "4 Ta at 2.57 Å, 4 Ge at 2.57 Å and 6 Fe at 2.96 Å", "Ta": "8 Fe at 2.57 Å and 6 Ge at 2.96 Å", "Ge": "8 Fe at 2.57 Å and 6 Ta at 2.96 Å"}, "lowest_mixture_of_other_formulas": [{"formula": "TaFeGe", "space_group": "Pnma", "share_of_atoms": 0.6, "formation_energy_eV_per_atom": -0.275, "structure_is_from": "the Materials Project"}, {"formula": "Fe9Ge", "space_group": "C2/m", "share_of_atoms": 0.25, "formation_energy_eV_per_atom": -0.05, "structure_is_by_analogy": true}, {"formula": "Ta2Fe3Ge", "space_group": "P6_3/mmc", "share_of_atoms": 0.15, "formation_energy_eV_per_atom": -0.239, "structure_is_from": "Alexandria"}], "energy_above_that_mixture_meV_per_atom": 108}, "structure": {"cell": {"a": 5.929}, "sites": [["Fe", "8c", 0.25, 0.25, 0.25], ["Ta", "4a", 0, 0, 0], ["Ge", "4b", 0.5, 0.5, 0.5]], "relaxed_in": "r²SCAN", "before_relaxation": {"source": "a calculated one from the Open Quantum Materials Database", "space_group": "Fm-3m", "cell": {"a": 5.919}, "sites": [["Fe", "8c", 0.25, 0.25, 0.25], ["Ta", "4a", 0, 0, 0], ["Ge", "4b", 0.5, 0.5, 0.5]]}}, "notes_on_the_results": {"notes": ["The formation energy is relative to ferromagnetic bcc Fe, bcc Ta and diamond Ge.", "In its magnetic order, a distortion strains the crystal by up to 2.7%, which is averaged out in the structure that is given.", "Its electrons could fill whole bands, but these overlap the next by at least 1.88 eV."]}, "run_times": {"relaxation_and_ground_state": ["The learned potential PET-OMat, first guess at the structure, which DFT may not use (4 atoms): 11 s on 4 vCPUs (AMD EPYC).", "r²SCAN single point, 14 runs: from 5 s (4 atoms, 1,024 k-points, light settings) to 33 s (8 atoms, 768 k-points, spin-polarised) on 4 vCPUs (AMD EPYC), summing to 2.8 min.", "r²SCAN relaxation, 3 runs (4 atoms, 9×9×9 k-mesh, spin-polarised): from 9 s (4 steps) to 13 s (6 steps) on 4 vCPUs (AMD EPYC), summing to 31 s.", "r²SCAN relaxation, 8 runs (spin-polarised): from 5 s (8 atoms, 384 k-points, 2 steps) to 15 s (8 atoms, 360 k-points, 6 steps) on 16 vCPUs (AMD EPYC), summing to 79 s.", "r²SCAN single point, 3 runs (4 atoms, spin-polarised, light settings): from 9 s (9×9×9 k-mesh) to 10 s (1,024 k-points) on 4 vCPUs (AMD EPYC), summing to 29 s.", "r²SCAN single point with band energies (8 atoms, 768 k-points, bands at 207 k-points, spin-polarised): 14 s on 16 vCPUs (AMD EPYC).", "r²SCAN single point with density of states (8 atoms, 245 k-points, 1,960-point k-mesh for the density of states, spin-polarised): 15 s on 16 vCPUs (AMD EPYC).", "r²SCAN+SOC single point with density of states (8 atoms, 245 k-points, 1,960-point k-mesh for the density of states): 41 s on 16 vCPUs (AMD EPYC).", "Together these used 55 vCPU-minutes."]}}